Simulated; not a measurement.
{"formula": "PbTaF7", "space_group": "P2_1/m", "property": "Seebeck coefficient against doping and temperature", "of": {"carriers": "holes"}, "method": {"name": "Boltzmann equation at a constant relaxation time, on r²SCAN's bands with spin–orbit coupling", "program": "The DFT code and BoltzTraP2 26.3.1", "known_error": "In our only tests with gaps over 1 eV in r²SCAN, on three oxides and TiCoSb, whose gaps reach 2.2 eV, it fell short of all 14 measured coefficients, typically by a third."}, "notes": ["BoltzTraP2 interpolated the bands from 236 k-points that symmetry leaves distinct, and misses further points near the edges by about 1 meV.", "Each mass is that of one parabolic band with as many holes and the same conductivity or Seebeck coefficient.", "The values without an axis are for grains of all orientations side by side. In so low a symmetry the axes are the conductivity's principal ones, which are found anew at each doping and temperature.", "While one sign of carrier conducts, the coefficient depends on how the relaxation time changes with energy, and not on its length. The second set of values has scattering in proportion to the density of states, which in doped crystals missed measurements by more, nearly always falling short, and sometimes had the wrong sign.", "The highest power factor is sought among the dopings of 10¹⁷ to 10²¹ per cm³ that give the coefficient the carriers' own sign, and leave the Fermi level within 0.5 eV of the gap.", "Doping only moves the Fermi level in the static crystal's bands, which is crude at 10²¹ per cm³. Phonon drag and polarons are left out, and whether the crystal can be so doped or so heated isn't calculated.", "The remaining notes are on the crystal's structure and ground state.", "The gap of a halide in r²SCAN is typically 25 to 35% too narrow, by our tests.", "With spin–orbit coupling a gap in r²SCAN is usually too narrow, so it needn't be nearer the real one than the gap without."], "values": {"net_doping_per_cm3": [1e+18, 1e+19, 1e+20, 1e+21], "seebeck_coefficient_microvolt_per_K": {"300 K": [663, 464, 268, 89], "600 K": [733, 535, 337, 146], "900 K": [769, 571, 373, 176]}, "seebeck_coefficient_with_scattering_by_density_of_states_microvolt_per_K": {"300 K": [634, 436, 240, 59], "600 K": [698, 500, 302, 110], "900 K": [734, 536, 338, 142]}, "seebeck_coefficient_by_axis_microvolt_per_K": {"best conducting": {"300 K": [650, 451, 254, 76], "600 K": [714, 516, 318, 127], "900 K": [750, 551, 353, 157]}, "second": {"300 K": [670, 472, 275, 100], "600 K": [744, 546, 348, 155], "900 K": [776, 578, 380, 181]}, "third": {"300 K": [701, 503, 304, 108], "600 K": [766, 568, 369, 173], "900 K": [799, 601, 402, 204]}}, "conductivity_over_relaxation_time_1e18_per_ohm_m_s": {"300 K": [0.01, 0.1, 1.0, 10], "600 K": [0.0096, 0.096, 0.96, 8.9], "900 K": [0.0084, 0.083, 0.83, 7.7]}, "conductivity_over_relaxation_time_by_axis_1e18_per_ohm_m_s": {"best conducting": {"300 K": [0.019, 0.19, 1.9, 16], "600 K": [0.015, 0.15, 1.5, 13], "900 K": [0.012, 0.12, 1.2, 10]}, "second": {"300 K": [0.0075, 0.075, 0.75, 7.7], "600 K": [0.0075, 0.075, 0.75, 7.3], "900 K": [0.0068, 0.068, 0.67, 6.4]}, "third": {"300 K": [0.0051, 0.051, 0.53, 6.7], "600 K": [0.0062, 0.062, 0.63, 6.7], "900 K": [0.0062, 0.062, 0.62, 6.3]}}, "fermi_level_below_the_valence_band_top_eV": {"300 K": [-0.14, -0.08, -0.02, 0.09], "600 K": [-0.33, -0.21, -0.09, 0.06], "900 K": [-0.54, -0.36, -0.18, 0.02]}, "conductivity_mass_in_electron_masses": {"300 K": [2.7, 2.7, 2.7, 2.8], "600 K": [2.9, 2.9, 2.9, 3.2], "900 K": [3.4, 3.4, 3.4, 3.7]}, "seebeck_mass_in_electron_masses": {"300 K": [3.7, 3.7, 3.6, 3.1], "600 K": [3.2, 3.2, 3.2, 2.9], "900 K": [2.8, 2.8, 2.8, 2.6]}, "highest_power_factor_over_relaxation_time_1e10_W_per_m_K2_s": {"300 K": 9.8, "600 K": 19, "900 K": 24}, "doping_at_that_power_factor_per_cm3": {"300 K": 4e+20, "600 K": 7e+20, "900 K": 9e+20}, "seebeck_coefficient_at_that_power_factor_microvolt_per_K": {"300 K": 157, "600 K": 170, "900 K": 183}, "gap_of_these_bands_eV": 5.27}, "structure": {"cell": {"a": 4.9, "b": 7.32, "c": 6.79, "beta": 93.92}, "sites": [["Pb", "2e", 0.0147, 0.25, 0.3187], ["Ta", "2e", 0.4639, 0.25, 0.7841], ["F", "2e", 0.1614, 0.25, 0.9488], ["F", "2e", 0.5937, 0.25, 0.5118], ["F", "2e", 0.6381, 0.25, 0.0543], ["F", "4f", 0.1969, 0.0774, 0.6403], ["F", "4f", 0.3264, 0.5303, 0.2097]], "relaxed_in": "r²SCAN", "starting_structure": "a calculated one from the Materials Project"}, "ground_state": {"method": "r²SCAN", "program": "dft", "energy_above_hull_meV_per_atom": 0, "magnetic_order": "none"}, "notes_on_the_results": {"notes": ["The bands have a gap of 5.27 eV, against a gap of 5.67 eV without spin–orbit coupling.", "Within 0.3 eV of their top, the valence bands have maxima at the zone-boundary point k = (0, 0, 0.5) (one valley). Here k is in the reciprocal axes of the conventional cell. Valleys with a barrier of under 15 meV between them count as one."]}, "run_times": {"this_property": ["r²SCAN+SOC single point with band energies, 3 runs (18 atoms, 40 k-points): from 15 s (bands at 14 k-points) to 62 s (bands at 204 k-points) on 16 vCPUs (AMD EPYC), summing to 99 s.", "BoltzTraP2, band interpolation and Boltzmann transport (18 atoms, 15 bands, 236 irreducible k-points): 8 s on 4 vCPUs (AMD EPYC).", "BoltzTraP2, band interpolation and search for valleys (18 atoms, 15 bands, 236 irreducible k-points): 3 s on 4 vCPUs (Intel Xeon).", "Together these used 27 vCPU-minutes."]}}